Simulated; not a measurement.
{"formula": "Y3SbS", "space_group": "Pnma", "property": "relaxed structure and formation energy", "method": {"name": "r²SCAN+rVV10", "program": "dft", "known_error": "On compounds with a large volume per atom in our tests, it missed measured formation enthalpies by 0.06 eV per atom and volumes by 1.7% on average. Its competing phases and elements may have used any of our builds. Put on one zero, their energies agreed within 0.13 meV per atom in nine of ten, but about one magnetic run in fifty ended in another state."}, "notes": ["A learned potential took the relaxation's first steps, and DFT finished it. No distortion of lower symmetry was looked for, except any that an order of spins or orbitals brings, so the crystal may be unstable against one.", "The values with spin–orbit coupling rest on a further run, with no atom moved and the spins started along c. All the others leave it out.", "The hull is built from a list of measured and predicted phases of these elements, in the same method. Most of those were relaxed by a learned potential and then loosely by DFT, which in a few left the potential's cell as it was.", "In our tests the cohesive energies of 22 transition metals missed by 0.4 eV per atom on average, and a compound carries its elements' errors in proportion.", "The states at the Fermi level are averaged over about 0.1 eV.", "A label such as Y1 counts that element's sites, in the structure's order.", "The formation energy is relative to hcp Y (ferromagnetic in r²SCAN+rVV10, unlike the real metal; the moments lower that metal by about 40 meV per Y atom), rhombohedral Sb and orthorhombic S₈.", "r²SCAN+rVV10 can give a metal moments that are too large, or that the real one lacks, and can choose the wrong order."], "caution": "Some of these results are doubtful; see the notes after them.", "structure": {"cell": {"a": 8.634, "b": 4.077, "c": 14.368}, "sites": [["Y", "4c", 0.0249, 0.25, 0.1121], ["Y", "4c", 0.1616, 0.25, 0.5137], ["Y", "4c", 0.3006, 0.25, 0.7828], ["Sb", "4c", 0.424, 0.25, 0.1741], ["S", "4c", 0.1619, 0.25, 0.9461]], "relaxed_in": "r²SCAN+rVV10", "before_relaxation": {"source": "a calculated one from the Alexandria database", "space_group": "Pnma", "cell": {"a": 8.673, "b": 4.107, "c": 14.4}, "sites": [["Y", "4c", 0.0239, 0.25, 0.1125], ["Y", "4c", 0.1622, 0.25, 0.5126], ["Y", "4c", 0.302, 0.25, 0.7831], ["Sb", "4c", 0.423, 0.25, 0.1729], ["S", "4c", 0.1611, 0.25, 0.9459]]}}, "values": {"formation_energy_eV_per_atom": -1.499, "energy_above_hull_meV_per_atom": 30, "cohesive_energy_eV_per_atom": 5.28, "band_gap_eV": 0.0, "states_at_fermi_level_per_eV_per_atom": 0.41, "unenhanced_sommerfeld_coefficient_mJ_per_K2_per_mol_of_atoms": 0.96, "density_g_per_cm3": 5.52, "volume_Å3_per_atom": 25.29, "magnetic_order": "ferromagnetic", "kind_of_order_is_decided_in_this_method": false, "net_moment_μB_per_formula_unit": 0.46, "formation_energy_with_spin_orbit_eV_per_atom": -1.499, "band_gap_with_spin_orbit_eV": 0.0, "states_at_fermi_level_with_spin_orbit_per_eV_per_atom": 0.41, "dimensions_of_bonding": 3, "is_polar": false, "nearest_neighbours_Å": {"Y–S": 2.64, "Y–Sb": 3.16}, "neighbours": {"Y1": "3 S (1 at 2.66 and 2 at 2.73 Å), 2 Sb at 3.19 and 3.56 Å and 5 Y (2 at 3.53, 1 at 3.62 and 2 at 3.67 Å)", "Y2": "2 S at 2.72 Å (97° apart), 3 Sb (2 at 3.16 and 1 at 3.39 Å) and 5 Y (2 at 3.48, 1 at 3.62 and 2 at 3.67 Å)", "Y3": "1 S at 2.64 Å, 4 Sb (2 at 3.19 and 2 at 3.22 Å) and 2 Y at 3.53 Å", "Sb": "9 Y at 3.16 to 3.56 Å", "S": "6 Y at 2.64 to 2.73 Å [SY₆ octahedron, angles 83 to 97°]"}, "lowest_mixture_of_other_formulas": [{"formula": "Y5Sb3", "space_group": "P6_3/mcm", "share_of_atoms": 0.533, "formation_energy_eV_per_atom": -1.117, "structure_is_from": "the Materials Project"}, {"formula": "Y6S5", "space_group": "C2/m", "share_of_atoms": 0.44, "formation_energy_eV_per_atom": -2.107, "structure_is_from": "Alexandria"}, {"formula": "Y", "share_of_atoms": 0.027}], "energy_above_that_mixture_meV_per_atom": 24}, "notes_on_the_results": {"notes": ["Through its 3 S, Y1 shares edges with 3 Y, and corners with 9 Y (Y–S–Y 86 to 179°). Through its 2 S, Y2 shares an edge with 1 Y, and corners with 8 Y (Y–S–Y 86 to 177°). Through its 1 S, Y3 shares corners with 5 Y (Y–S–Y 90 to 179°). That count leaves out Sb.", "The crystal lies 30 meV per atom above another structure of this formula, one built by analogy with a form of Y₃CSb, in space group Cmcm. That structure has a formation energy of −1.530 eV per atom and 25.6 Å³ per atom, and is listed with 10 atoms in its primitive cell. On its own mesh of k-points, that structure's gap is zero in r²SCAN+rVV10 (a full calculation may find another magnetic order, and a gap that differs by about 1 eV).", "The magnetic order is undecided, since the lowest states are too close to rank with confidence."]}, "run_times": {"relaxation_and_ground_state": ["The learned potential PET-MAD, first guess at the structure, which DFT may not use (20 atoms): 15 s on 4 vCPUs (AMD EPYC).", "r²SCAN+rVV10 single point, 3 runs (20 atoms, spin-polarised): from 10 s (72 k-points, light settings) to 47 s (180 k-points) on 16 vCPUs (AMD EPYC), summing to 70 s.", "r²SCAN+rVV10 single point, 14 runs: from 21 s (20 atoms, 72 k-points, light settings) to 4.6 min (40 atoms, 40 k-points, spin-polarised, light settings) on 4 vCPUs, summing to 34 min.", "r²SCAN+rVV10 relaxation, 2 runs (20 atoms): 19 s (84 k-points, 5 steps) and 45 s (72 k-points, spin-polarised, 6 steps) on 16 vCPUs (AMD EPYC).", "r²SCAN+rVV10 single point with band energies (20 atoms, 180 k-points, bands at 110 k-points, spin-polarised): 2.4 min on 16 vCPUs (Intel Xeon).", "r²SCAN+rVV10 single point with density of states (20 atoms, 42 k-points, 336-point k-mesh for the density of states, spin-polarised): 5 s on one H100 GPU.", "r²SCAN+rVV10+SOC single point with density of states (20 atoms, 42 k-points, 336-point k-mesh for the density of states): 2.2 min on 16 vCPUs (AMD EPYC).", "Together these used 4.1 vCPU-hours and 5 s of an H100."]}}